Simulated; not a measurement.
{"formula": "CsCeCuS3", "space_group": "Cmcm", "property": "Seebeck coefficient against doping and temperature", "of": {"carriers": "holes"}, "method": {"name": "Boltzmann equation at a constant relaxation time, on r²SCAN's bands with spin–orbit coupling and without rVV10", "program": "The DFT code and BoltzTraP2 26.3.1", "known_error": "In our tests on 18 doped crystals with gaps under 1 eV in r²SCAN, it missed 76 measured coefficients by 24 μV/K in the median, and nine in ten by under 100. Our checks add no k-points between the lines that a note describes, so a value can occasionally be off by several times what they show, above all where many bands cross near an edge, as in a supercell."}, "notes": ["Each mass is that of one parabolic band with as many holes and the same conductivity or Seebeck coefficient. Those are of the holes alone, and count the undoped crystal's own among them.", "The values without an axis are for grains of all orientations side by side.", "While one sign of carrier conducts, the coefficient depends on how the relaxation time changes with energy, and not on its length. The second set of values has scattering in proportion to the density of states, which in doped crystals missed measurements by more, nearly always falling short, and sometimes had the wrong sign.", "Doping only moves the Fermi level in the static crystal's bands, which is crude at 10²¹ per cm³. Phonon drag and polarons are left out, and whether the crystal can be so doped or so heated isn't calculated.", "The remaining notes are on the crystal's structure and ground state.", "r²SCAN leaves the 4f electron of trivalent Ce at the Fermi level, which can make an insulator a metal. A partly filled 4f shell has several states in r²SCAN, and a calculation can end in one that is up to 0.1 eV per atom above the lowest.", "r²SCAN+rVV10 puts Cu's and Ag's filled d levels too high, so such a compound's gap is typically 0.6 to 1.1 eV too narrow, and can close."], "caution": "Some of these results are doubtful; see the notes after them.", "structure": {"cell": {"a": 4.023, "b": 15.088, "c": 10.41}, "sites": [["Cs", "4c", 0, 0.2606, 0.25], ["Ce", "4a", 0, 0, 0], ["Cu", "4c", 0, 0.5351, 0.25], ["S", "4c", 0, 0.9488, 0.25], ["S", "8f", 0, 0.3852, 0.5625]], "relaxed_in": "r²SCAN+rVV10", "starting_structure": "a calculated one from the Materials Project"}, "values": {"net_doping_per_cm3": [1e+18, 1e+19, 1e+20, 1e+21], "seebeck_coefficient_microvolt_per_K": {"300 K": [601, 403, 215, 90], "600 K": [637, 516, 324, 152], "900 K": [440, 446, 376, 196]}, "seebeck_coefficient_with_scattering_by_density_of_states_microvolt_per_K": {"300 K": [540, 343, 150, 17], "600 K": [588, 435, 241, 73], "900 K": [422, 408, 300, 122]}, "seebeck_coefficient_by_axis_microvolt_per_K": {"a": {"300 K": [614, 417, 232, 109], "600 K": [648, 534, 341, 162], "900 K": [449, 454, 383, 198]}, "b": {"300 K": [565, 367, 173, -2], "600 K": [595, 439, 243, 50], "900 K": [420, 404, 289, 98]}, "c": {"300 K": [607, 409, null, null], "600 K": [null, null, null, null], "900 K": [null, null, null, null]}}, "conductivity_over_relaxation_time_1e18_per_ohm_m_s": {"300 K": [0.013, 0.13, 1.3, 8.8], "600 K": [0.015, 0.092, 0.89, 7.2], "900 K": [0.16, 0.19, 0.7, 5.9]}, "conductivity_over_relaxation_time_by_axis_1e18_per_ohm_m_s": {"a": {"300 K": [0.024, 0.23, 2.3, 20], "600 K": [0.032, 0.19, 1.9, 17], "900 K": [0.35, 0.42, 1.5, 13]}, "b": {"300 K": [0.0099, 0.098, 0.87, 3.0], "600 K": [0.0071, 0.043, 0.39, 2.0], "900 K": [0.046, 0.057, 0.21, 1.3]}, "c": {"300 K": [0.0062, 0.062, 0.61, null], "600 K": [null, null, null, null], "900 K": [null, null, null, null]}}, "undoped_seebeck_coefficient_microvolt_per_K": {"600 K": 624, "900 K": 439}, "undoped_seebeck_coefficient_with_scattering_by_density_of_states_microvolt_per_K": {"600 K": 624, "900 K": 424}, "undoped_seebeck_coefficient_by_axis_microvolt_per_K": {"a": {"600 K": 626, "900 K": 448}, "b": {"600 K": 634, "900 K": 422}, "c": {"600 K": null, "900 K": null}}, "undoped_conductivity_over_relaxation_time_1e18_per_ohm_m_s": {"600 K": 0.01, "900 K": 0.15}, "undoped_conductivity_over_relaxation_time_by_axis_1e18_per_ohm_m_s": {"a": {"600 K": 0.021, "900 K": 0.34}, "b": {"600 K": 0.0044, "900 K": 0.045}, "c": {"600 K": null, "900 K": null}}, "undoped_carriers_of_each_sign_per_cm3": {"600 K": 1e+18, "900 K": 2.1e+19}, "fermi_level_below_the_valence_band_top_eV": {"300 K": [-0.12, -0.06, 0.01, 0.11], "600 K": [-0.28, -0.19, -0.07, 0.08], "900 K": [-0.29, -0.27, -0.16, 0.03]}, "conductivity_mass_in_electron_masses": {"300 K": [2.1, 2.1, 2.3, 3.2], "600 K": [3.1, 3.1, 3.2, 3.9], "900 K": [4.2, 4.2, 4.2, 4.8]}, "seebeck_mass_in_electron_masses": {"300 K": [2.3, 2.3, 2.4, 3.2], "600 K": [2.8, 2.8, 2.9, 3.1], "900 K": [3.0, 3.0, 3.0, 3.1]}, "highest_power_factor_over_relaxation_time_1e10_W_per_m_K2_s": {"300 K": 7.2, "600 K": 17, "900 K": 23}, "doping_at_that_power_factor_per_cm3": {"300 K": 7e+20, "600 K": 9e+20, "900 K": 1e+21}, "seebeck_coefficient_at_that_power_factor_microvolt_per_K": {"300 K": 102, "600 K": 157, "900 K": 196}, "gap_of_these_bands_eV": 0.76}, "ground_state": {"method": "r²SCAN+rVV10", "program": "dft", "energy_above_hull_meV_per_atom": 0, "magnetic_order": "none"}, "notes_on_the_results": {"notes": ["Those differ slightly, which adds to the error of any difference between the runs, and can by itself fail a check.", "The undoped crystal's own electrons and holes change the coefficient by 10 μV/K or more up to 10¹⁸ per cm³ at 600 K and up to 10¹⁹ at 900 K, and the second set's often at heavier doping and lower temperature too. Those values hang on the gap, and on giving electrons and holes the same relaxation time. r²SCAN usually makes a gap too narrow.", "The bands have a gap of 0.76 eV, against a gap of 0.85 eV without spin–orbit coupling. r²SCAN puts empty f bands too low and filled ones too high, so these results would be unreliable if the narrow f bands of Ce lay near a band edge, which this calculation doesn't tell.", "Within 0.3 eV of their top, the valence bands have maxima at the zone-boundary point k = (0, 1, 0) (one valley), at the zone-boundary point k = (0, 1, 0) (one valley, 0.11 eV lower) and at the zone-boundary point k = (0, 1, 0.5) (one valley, shared by 2 bands, 0.21 eV lower). Here k is in the reciprocal axes of the conventional cell. Valleys with a barrier of under 15 meV between them count as one. Where two bands cross, the interpolation can make the crossing look like a valley.", "The sums count the calculated bands' states within 1.2 eV of the band edges, with BoltzTraP2's limit on the Fermi function's argument (fd._FD_XMAX) set to 60. For the second set, our script finds the mean squared velocity at each energy in bins of 0.005 meV, on up to eight randomly shifted k-meshes.", "BoltzTraP2 interpolated the bands from 161 k-points that symmetry leaves distinct, and misses further points near the edges by about 1 meV. The crystal's lattice planes lie up to 10.4 Å apart, so each k-point near a band edge was put on a line of 12 across the zone, at right angles to those planes. As a check, the sums were repeated with lines of half as many, and with a Fourier series that is smoother from one line to the next, each time with other random shifts. That changes the given tables of Seebeck coefficients and conductivities by 5% or less, with a coefficient's size taken as at least 86 μV/K and at most 500. Any that it changes by over 5%, or doesn't give, is null, as is an axis's coefficient wherever its conductivity is. So is any mass or power factor that rests on one, or itself changes by over 10%, or whose best doping isn't settled.", "The undoped values hang on the gap, and the coefficient above all on the assumption that electrons and holes have the same relaxation time. At 300 K so few carriers cross the gap that they aren't given.", "The highest power factor is sought among the dopings of 10¹⁷ to 10²¹ per cm³ that give the coefficient the carriers' own sign, and leave the Fermi level within 0.5 eV of the gap. At 900 K it is still rising at one of those limits.", "The remaining notes are on the crystal's structure and ground state.", "Its Ce comes out tetravalent, with no moment, which is doubtful in a compound without N, O, F or Cl: in our tests Ce was trivalent in all 30 such compounds that had a gap and a measured structure, though most of their formulas ask for that. So the real crystal, if it exists, may have moments on Ce, and then a narrower gap or none, whatever the method's usual error."]}, "run_times": {"this_property": ["r²SCAN single point, 2 runs (12 atoms): 32 s (48 k-points) and 58 s (120 k-points) on 4 vCPUs (AMD EPYC).", "r²SCAN single point with band energies (12 atoms, 80 k-points, bands at 99 k-points): 22 s on 16 vCPUs (AMD EPYC).", "r²SCAN single point with band energies (12 atoms, 80 k-points, bands at 4 k-points): 44 s on 4 vCPUs (AMD EPYC).", "r²SCAN+SOC single point with band energies, 2 runs (12 atoms, 81 k-points): 20 s (bands at 28 k-points) and 32 s (bands at 59 k-points) on 16 vCPUs (AMD EPYC).", "r²SCAN+SOC single point with band energies (12 atoms, 81 k-points, bands at 112 k-points): 7.3 min on 16 vCPUs (Intel Xeon).", "BoltzTraP2, band interpolation and Boltzmann transport, 3 runs (12 atoms, 24 bands): from 19 s to 23 s (both of those: 161 irreducible k-points) on 4 vCPUs (AMD EPYC), summing to 61 s.", "BoltzTraP2, band interpolation and search for valleys (12 atoms, 24 bands, 55 irreducible k-points): 2 s on 4 vCPUs (AMD EPYC).", "Together these used 2.5 vCPU-hours."]}}